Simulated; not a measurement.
{"step": "P2* → 2 P*", "face": "Ir(211)", "about": "Part of a survey of atoms and small clusters of C, B, Si and P, some with N or O, which a precursor or co-reactant might leave in the thermal atomic layer deposition of Ir on itself. The slab was cut from the crystal at rev-vdW-DF2's lattice (a = 3.859 Å), and is 8.5 Å thick, with its lowest 50% of atoms held. It has (111) terraces three atoms wide, between (100) steps. In rev-vdW-DF2's tests of this slab with Cl, CO and an adatom, a finer k-mesh than the energies' moved an energy of adsorption by up to 0.008 eV (0.4%), a wider cell (where the site was the same) by 0.009 eV (0.5%), and more held layers by 0.02 eV (1.2%), where the percentages are of those energies' mean size.", "method": "Plane-wave PAW DFT in our DFT code. rev-vdW-DF2 made the structures and vibrations, from starts that learned potentials proposed, and r²SCAN+rVV10, optB88-vdW and RPBE are single points on those structures. optB88-vdW is close kin to rev-vdW-DF2, so their agreement shows little, and RPBE has no dispersion, so it binds large fragments too weakly. A star marks what is adsorbed. Each fragment is alone in its cell on a clean face, where a film that grows is crowded and rough. Energies are electronic, with no zero-point energy unless they say so. The slab is Ir72, with its lowest 36 atoms held, in a cell of 1.09 nm² by 22.5 Å, with a dipole correction. Its k-mesh is 2×2 shifted for structures and 3×3 shifted for energies, which are extrapolated from a Gaussian smearing of 0.2 eV. Each energy had a search for lower electronic states. rev-vdW-DF2's also tested for a magnet, and the other methods have spin only where it found one. Wavenumbers are with the slab held still, so by the reduced mass the stretch of a bond to one of its atoms is too low, by up to about half where that atom is much the lighter. Reactants and products are each at their lowest found, and apart, from runs that aren't among those timed here. Atoms count as bonded within 1.22 times the sum of their covalent radii plus 0.1 Å, and hollows of different stacking aren't told apart.", "search": "The learned potential PET-MAD began 18 scans and 40 guesses with the bonds half made, and refined the lowest, which it also tried at 24 other places. Another learned potential climbed from 32 copies of the lowest tops. DFT tried 2 of the lowest paths, and a lower one may exist. Moves between sites and conformers are taken to be faster than the step. One calculator jumped between all these structures, which is the likely cause of any warning on its trajectory's energy.", "known_errors": ["Against 15 barriers of small molecules on Ru, Rh, Ir and NiAl, derived from measurements (three are those of functionals that match molecular beams, one of them RPBE), the mean absolute error was 0.41 eV (46% of the mean size) in rev-vdW-DF2, 0.50 (55%) in r²SCAN+rVV10, 0.35 (39%) in optB88-vdW and 0.16 (18%) in RPBE. On average rev-vdW-DF2 put the 7 from the gas 0.56 eV (77%) too low, the 5 splittings on the surface 0.29 eV (31%) too low and the 3 recombinations 0.28 eV (22%) too high. In rev-vdW-DF2, 29 differences between them of over 0.2 eV (0.87 on average) were 58% off, and 86% had the right sign. So rev-vdW-DF2 missed our pass mark (0.2 eV and 25%, with differences under 50% off and 85% right in sign). RPBE met it. Trends between faces are barely tested. No measured case had a halogen, a precursor or a large ligand, or was on Mo or a silicide.", "No measured case had B, Si, P, a bare cluster or a C–C scission, and the error in an energy of formation grows with each atom.", "A random 162 steps were searched again on PET-MAD alone, about three times as hard and from another seed. In rev-vdW-DF2 its top was over 0.1 eV lower (about 14% of a typical barrier) in 24, and that much higher in 11. Only 10 of the lower ones were converged saddles that lead to the products, and those were at most 0.5 eV lower.", "As a test of the program alone, VASP made r²SCAN+rVV10 single points on the same structures for 1099 steps of smaller fragments without spin. Its barriers differed from our DFT code's by a mean 0.004 eV (0.6% of their mean size), and by at most 0.03."], "outcome": "The top is a saddle that was converged on DFT's forces, with a negative curvature along its mode. DFT relaxations from its two sides gave the structures before and after it. Those could stop at 0.05 eV/Å, so either may be a shelf and no true minimum.", "top_above_the_reactants_eV": {"rev-vdW-DF2": 0.02, "r²SCAN+rVV10": 0.06, "optB88-vdW": 0.0, "RPBE": 0.02, "range": "0.06 eV, of values near zero (0.06 eV without RPBE)"}, "reaction_energy_eV": {"rev-vdW-DF2": -1.47, "r²SCAN+rVV10": -1.64, "optB88-vdW": -1.42, "RPBE": -1.46, "range": "0.22 eV, 15% of their mean size (0.22 eV without RPBE)", "signs": "agree"}, "rates": {"about": "By transition-state theory, at kT/h over the highest in free energy of the top and the two sides, with no tunnelling, diffusion or count of equivalent paths. Where two fragments meet, a constant is per site, and is to be multiplied by both coverages. The adsorbate's atoms vibrate harmonically on a rigid slab, with imaginary modes and those under 50 cm⁻¹ raised to that, which understates the entropy of what is loosely bound.", "°C": [200, 300, 400], "forward": {"rev-vdW-DF2_zero_point_change_to_the_top_eV": -0.01, "rev-vdW-DF2_prefactor_over_the_top_at_300_°C_per_s": "3.5e+12", "log10_rate_constant_per_s": {"rev-vdW-DF2": [12.4, 12.5, 12.5], "r²SCAN+rVV10": [11.9, 12.1, 12.1], "optB88-vdW": [12.6, 12.6, 12.6], "RPBE": [12.5, 12.5, 12.5], "range": [0.7, 0.5, 0.5], "range_without_RPBE": [0.7, 0.5, 0.5]}}, "backward": {"rev-vdW-DF2_zero_point_change_to_the_top_eV": -0.01, "rev-vdW-DF2_prefactor_over_the_top_at_300_°C_per_s": "3.7e+12", "log10_rate_constant_per_s": {"rev-vdW-DF2": [-3.3, -0.5, 1.4], "r²SCAN+rVV10": [-5.5, -2.3, -0.1], "optB88-vdW": [-2.5, 0.1, 2.0], "RPBE": [-3.1, -0.4, 1.6], "range": [3.0, 2.4, 2.1], "range_without_RPBE": [3.0, 2.4, 2.1]}}}, "in_rev-vdW-DF2": {"apart": {"P2*": "P to 3 Ir; P to 4 Ir", "P*": "P to 4 Ir"}, "along_the_path": {"before": {"eV_against_the_top_on_the_structures_mesh": -0.02, "parting_P1–P2_Å": 2.44, "bonded": "P to 4 Ir; P to 3 Ir"}, "top": {"eV_against_the_top_on_the_structures_mesh": 0.0, "parting_P1–P2_Å": 2.58, "bonded": "P to 4 Ir; P to 3 Ir"}, "after": {"eV_against_the_top_on_the_structures_mesh": -0.56, "parting_P1–P2_Å": 3.4, "bonded": "P to 4 Ir; P to 3 Ir"}}, "at_the_top": {"bonds_to_the_slab_Å": {"P1–Ir(s)": [2.33, 2.33, 2.45, 2.46], "P2–Ir(s)": [2.28, 2.29, 2.81]}, "own_bonds_Å": {"P1–P2": 2.58}, "bader_charge_e": 0.32, "bader_charges_e": {"P1": 0.12, "P2": 0.2}, "work_function_eV": {"clean": 5.53, "with_it": 5.41}, "d_band_centre_of_the_bonded_atoms_when_clean_eV": -2.13, "largest_move_of_a_slab_atom_Å": 0.15, "wavenumbers_cm-1": "93i 216 230 248 314 355", "structure_Å": "P1 0.00 0.00 0.65; P2 0.38 2.53 1.00; Ir(s) -0.68 1.33 -1.31; Ir(s) 1.46 -0.38 -1.29; Ir(s) -2.19 -0.49 0.03; Ir(s) -0.03 -2.25 0.04; Ir(s) 1.91 2.21 -0.65; Ir(s) -0.37 3.96 -0.63"}}, "doubts": ["Some of these results are doubtful; see the notes after them."], "notes_on_the_results": {"doubts": ["P2* has a pose 0.81 eV lower in rev-vdW-DF2 that counts as broken, though its P–P distance is only 3.10 Å, so its energy depends on where a bond is taken to end."]}, "run_times": ["a search for a fragment's poses with the learned potential PET-MAD (74 atoms): 147 s on 16 vCPUs (AMD EPYC).", "a search for a step's saddles with the learned potential PET-MAD (74 atoms): 309 s on 16 vCPUs (AMD EPYC).", "rev-vdW-DF2 search for a saddle and its ends in our DFT code, with the learned potential PET-MAD choosing the steps, 3 runs (74 atoms): 176 to 597 s each on 16 vCPUs (AMD EPYC).", "rev-vdW-DF2 relaxation of a slab in our DFT code (72 atoms): 37 s on 16 vCPUs (AMD EPYC).", "rev-vdW-DF2 single point on a slab in our DFT code, with a search for lower electronic states, 3 runs (72 to 74 atoms): 26 to 428 s each on 16 vCPUs (AMD EPYC, Intel Xeon).", "r²SCAN+rVV10 single point on a slab in our DFT code, with a search for lower electronic states, 2 runs (72 to 74 atoms): 156 to 165 s each on 16 vCPUs (AMD EPYC).", "optB88-vdW single point on a slab in our DFT code, with a search for lower electronic states, 2 runs (72 to 74 atoms): 40 to 127 s each on 16 vCPUs (AMD EPYC, Intel Xeon).", "RPBE single point on a slab in our DFT code, with a search for lower electronic states, 2 runs (72 to 74 atoms): 34 to 47 s each on 16 vCPUs (AMD EPYC).", "searches for saddles and their ends with a learned potential, and not DFT (74 atoms): 27 s on one shared H100.", "rev-vdW-DF2 force constants of an adsorbate by finite differences in our DFT code (74 atoms): 155 s on 16 vCPUs (AMD EPYC)."]}